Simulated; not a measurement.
{"formula": "YZr4Ru5", "space_group": "P4/mmm", "property": "relaxed structure and formation energy", "method": {"name": "r²SCAN", "program": "dft", "known_error": "On alloys and other crystals with few anions or none in our tests, it missed measured formation enthalpies by 0.05 eV per atom and volumes by 1.5% on average. Its competing phases and elements may have used one too. Put on one zero, their energies agreed within 0.13 meV per atom in nine of ten, but about one magnetic run in fifty ended in another state."}, "notes": ["A learned potential took the relaxation's first steps, and DFT finished it. No distortion of lower symmetry was looked for, except any that an order of spins or orbitals brings, so the crystal may be unstable against one.", "The hull is built from a list of measured and predicted phases of these elements, in the same method. Most of those were relaxed by a learned potential and then loosely by DFT, which in a few left the potential's cell as it was.", "In our tests the cohesive energies of 22 transition metals missed by 0.4 eV per atom on average, and a compound carries its elements' errors in proportion.", "The states at the Fermi level are averaged over about 0.1 eV.", "A label such as Zr1 counts that element's sites, in the structure's order.", "The formation energy is relative to hcp Y (ferromagnetic in r²SCAN, unlike the real metal; the moments lower that metal by about 40 meV per Y atom), ω-Zr (lower in r²SCAN than its usual form) and hcp Ru.", "Our list of phases has no other structure of this formula, so none was compared."], "structure": {"cell": {"a": 3.28, "c": 16.551}, "sites": [["Y", "1a", 0, 0, 0], ["Zr", "2g", 0, 0, 0.203], ["Zr", "2g", 0, 0, 0.4012], ["Ru", "1d", 0.5, 0.5, 0.5], ["Ru", "2h", 0.5, 0.5, 0.1131], ["Ru", "2h", 0.5, 0.5, 0.3055]], "relaxed_in": "r²SCAN", "before_relaxation": {"source": "a calculated one from the Open Quantum Materials Database", "space_group": "P4/mmm", "cell": {"a": 3.292, "c": 16.627}, "sites": [["Y", "1a", 0, 0, 0], ["Zr", "2g", 0, 0, 0.2029], ["Zr", "2g", 0, 0, 0.4012], ["Ru", "1d", 0.5, 0.5, 0.5], ["Ru", "2h", 0.5, 0.5, 0.1124], ["Ru", "2h", 0.5, 0.5, 0.3053]]}}, "values": {"formation_energy_eV_per_atom": -0.663, "energy_above_hull_meV_per_atom": 0, "cohesive_energy_eV_per_atom": 6.5, "band_gap_eV": 0.0, "states_at_fermi_level_per_eV_per_atom": 0.26, "unenhanced_sommerfeld_coefficient_mJ_per_K2_per_mol_of_atoms": 0.6, "density_g_per_cm3": 8.95, "volume_Å3_per_atom": 17.8, "magnetic_order": "none", "dimensions_of_bonding": 3, "is_polar": false, "nearest_neighbours_Å": {"Zr–Ru": 2.75, "Y–Ru": 2.98}, "neighbours": {"Y": "8 Ru at 2.98 Å, 4 Y at 3.28 Å and 2 Zr at 3.36 Å", "Zr1": "8 Ru (4 at 2.75 and 4 at 2.87 Å), 5 Zr at 3.28 Å and 1 Y at 3.36 Å", "Zr2": "8 Ru (4 at 2.81 and 4 at 2.84 Å) and 6 Zr (1 at 3.27 and 5 at 3.28 Å)", "Ru1": "8 Zr at 2.84 Å and 6 Ru (2 at 3.22 and 4 at 3.28 Å)", "Ru2": "4 Zr at 2.75 Å, 4 Y at 2.98 Å and 5 Ru (1 at 3.18 and 4 at 3.28 Å)", "Ru3": "8 Zr (4 at 2.81 and 4 at 2.87 Å) and 6 Ru (1 at 3.18, 1 at 3.22 and 4 at 3.28 Å)"}, "lowest_mixture_of_other_formulas": [{"formula": "YZr2Ru3", "space_group": "P4/mmm", "share_of_atoms": 0.6, "formation_energy_eV_per_atom": -0.617, "structure_is_from": "OQMD"}, {"formula": "ZrRu", "space_group": "Pm-3m", "share_of_atoms": 0.4, "formation_energy_eV_per_atom": -0.72, "structure_is_from": "the Materials Project"}], "energy_above_that_mixture_meV_per_atom": -5}, "notes_on_the_results": {"notes": ["The relaxed crystal is itself among the listed phases, one from OQMD.", "No lower state came from starting with parallel spins."]}, "run_times": {"relaxation_and_ground_state": ["The learned potential PET-MAD, first guess at the structure, which DFT may not use (10 atoms): 10 s on 4 vCPUs (Intel Xeon).", "r²SCAN single point, 5 runs (10 atoms): from 12 s (50 k-points, spin-polarised) to 20 s (256 k-points, spin-polarised, light settings) on 4 vCPUs (AMD EPYC), summing to 81 s.", "r²SCAN relaxation (10 atoms, 256 k-points, 5 steps): 10 s on 16 vCPUs (AMD EPYC).", "r²SCAN single point with band energies (10 atoms, 288 k-points, bands at 141 k-points): 10 s on 16 vCPUs (AMD EPYC).", "Together these used 11 vCPU-minutes."]}}